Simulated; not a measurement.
{"formula": "Ba2Pt2Au", "space_group": "C2/c", "property": "electric field gradients and quadrupole couplings", "method": {"name": "r²SCAN", "program": "dft", "known_error": "These runs use's own PAW data, which differ from the ground state's."}, "notes": ["The gradients are for atoms at rest. Vzz is the tensor's principal value of largest size. A coupling is the size of eQVzz/h, for the isotope's tabulated quadrupole moment Q (Stone, IAEA, INDC(NDS)-0833, 2021).", "Spin–orbit coupling is left out, which can move the gradients at and beside Pt and Au. In our tests it moved some heavy elements' by next to nothing, and Bi's in Bi₂Se₃ by over half.", "We haven't compared a gradient at Pt with measurement, so the known error doesn't cover it."], "caution": "Some of these results are doubtful; see the notes after them.", "structure": {"cell": {"a": 9.998, "b": 5.988, "c": 8.942, "beta": 103.77}, "sites": [["Ba", "8f", 0.1503, 0.1418, 0.1535], ["Pt", "8f", 0.132, 0.3649, 0.5055], ["Au", "4e", 0, 0.6468, 0.25]], "relaxed_in": "r²SCAN", "starting_structure": "a calculated one from the Alexandria database"}, "values": {"sites": {"Ba": {"Vzz_1e21_V_per_m2": 9.91, "asymmetry": 0.55, "isotope": "137Ba", "quadrupole_coupling_size_MHz": 56.5, "highest_NQR_line_MHz": 29.7}, "Pt": {"Vzz_1e21_V_per_m2": 34.5, "asymmetry": 0.74}, "Au": {"Vzz_1e21_V_per_m2": -31.2, "asymmetry": 0.06, "Vzz_axis": "along c", "isotope": "197Au", "quadrupole_coupling_size_MHz": 413, "highest_NQR_line_MHz": 206}}}, "ground_state": {"method": "r²SCAN", "program": "dft", "energy_above_hull_meV_per_atom": 57, "magnetic_order": "none"}, "notes_on_the_results": {"notes": ["By Löwdin's projections in the DFT code, Au's d orbitals hold 9.69 electrons, and dxy + dx²−y² − (dxz + dyz)/2 − dz² is +0.02, with z along the axis of Vzz. These counts move charge from anions to cations, so they compare only between sites with like neighbours, and to about 0.03 electron. A positive imbalance makes Vzz more positive, but uneven p orbitals, which aren't counted, often outweigh it.", "The gradient at Pt is what is left of large parts that cancel.", "The gradient at Au is less sure than the known error says. Those of linear gold(I) were 11 to 38% too small, and those of square-planar gold(III) up to 1.9 mm/s off, most of all where the measured one is near zero.", "At Ba and Pt, a coarser mesh of k-points may change the gradient by up to a quarter, or by 0.04 × 10²¹ V/m² where it is small."]}, "run_times": {"this_property": ["r²SCAN single point with electric field gradients (10 atoms, 1,568 k-points): 66 s on 16 vCPUs (Intel Xeon).", "r²SCAN single point with electric field gradients on a coarser k-mesh as a check (10 atoms, 726 k-points): 70 s on 4 vCPUs (Intel Xeon).", "r²SCAN single point (10 atoms, 405 k-points): 24 s on 16 vCPUs (Intel Xeon).", "Together these used 29 vCPU-minutes."]}}